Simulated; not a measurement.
{"formula": "AlN", "space_group": "F-43m", "property": "relaxed structure and ground state", "method": {"name": "B3LYP", "program": "dft", "in_general": "The crystal is relaxed with density functional theory in a plane-wave PAW code, using B3LYP, a hybrid functional that was fitted to molecules, with a fifth of exact exchange, with spin. DFT starts from a learned potential's guess (PET-MAD or PET-OMat) where that lies near the starting structure, and from the starting structure too where the guess goes far. A few collinear magnetic orders are tried wherever a moment survives, and the relaxation keeps the starting symmetry unless such an order lowers it. All this is at 0 K, for perfectly ordered crystals, without zero-point energy, spin–orbit coupling, a Hubbard U or long-range dispersion forces. Here r²SCAN relaxes each crystal first and searches its magnetic orders. B3LYP then relaxes it again on a coarser k-mesh, and its energy is corrected to the usual mesh by the change that r²SCAN shows between the two. In HSE06, where we tested it, that leaves an error of about 2 meV per atom in an insulator, and up to 20 in a metal. Where both functionals give a crystal no moments and a gap of over 0.15 eV, and r²SCAN shows that the coarser mesh displaces its structure, that is corrected in the same way."}, "structure": {"cell": {"a": 4.385}, "sites": [["Al", "4a", 0, 0, 0], ["N", "4c", 0.25, 0.25, 0.25]], "relaxed_in": "B3LYP", "starting_structure": "a calculated one from the Materials Cloud three-dimensional crystals database, as copied in the data set Massive Atomic Diversity", "before_relaxation": {"space_group": "F-43m", "cell": {"a": 4.378}, "sites": [["Al", "4a", 0, 0, 0], ["N", "4c", 0.25, 0.25, 0.25]]}}, "values": {"volume_Å3_per_atom": 10.54, "density_g_per_cm3": 3.23, "formation_energy_eV_per_atom": -1.664, "band_gap_eV": 5.25, "least_direct_gap_eV": 6.07, "magnetic_order": "none"}, "notes_on_the_results": {"notes": ["Relaxed AlN: space group F-43m, 2 atoms in the primitive cell, 10.54 Å³ per atom, 3.23 g/cm³", "Neighbours: Al has 4 N at 1.90 Å [AlN₄ tetrahedron]. N has 4 Al at 1.90 Å. The shortest Al–Al distance is 3.10 Å.", "Formation energy: −1.664 eV per atom, from fcc Al (space group Fm-3m) and N₂ molecules.", "Magnetism: no moments.", "r²SCAN had relaxed the crystal to 10.43 Å³ per atom.", "Band gap (B3LYP): 5.25 eV, indirect, from Γ to X. The least direct gap is 6.07 eV, at Γ. On this structure r²SCAN's gap is 3.93 eV, and its least direct gap is 4.74 eV."]}, "run_times": {"this_calculation": ["r²SCAN single point, 4 runs (2 atoms): from 1 s (12×12×12 k-mesh) to 3 s (432 k-points, spin-polarised) on 4 vCPUs, summing to 7 s.", "r²SCAN relaxation (2 atoms, 432 k-points, 4 steps): 4 s on 4 vCPUs (Intel Xeon).", "B3LYP relaxation (2 atoms, 5×5×5 k-mesh, 4 steps): 6 s on 16 vCPUs (Intel Xeon).", "r²SCAN single point with band energies, 3 runs (2 atoms, 432 k-points): from 1 s (bands at 6 k-points) to 3 s (bands at 18 k-points) on 4 vCPUs, summing to 6 s.", "B3LYP single point with band energies (2 atoms, 6×6×6 k-mesh, bands at 1 k-point): 4 s on 16 vCPUs (Intel Xeon).", "Together these used 3.8 vCPU-minutes."]}}